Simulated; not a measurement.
{"formula": "Ag3Sn4", "space_group": "C2/m", "property": "optical response and colour of a metal", "method": {"name": "r²SCAN", "program": "dft", "known_error": "In our tests on 21 metals, its reflectance near 633 nm missed the measured one by 4 percentage points in the median, but by 19 to 28 in copper, TiN and AuAl₂, and in an earlier test by 38 in VN."}, "notes": ["The spectrum is that of independent particles, without local fields or spin–orbit coupling. The free electrons' damping isn't calculated, but taken as 0.1 eV. The transitions between bands are smeared by 0.1 eV, and their lifetimes, which would smooth peaks and dips, are left out.", "A reflectance is a flat surface's at normal incidence, and the colour is that of its mirror reflection in daylight. They and ε are means over polarisations. The film is free-standing and has that mean ε, and the sunlight is AM1.5G. The sphere is far smaller than the wavelength, and a value for a range is a mean over photon energy. The dip is the lowest clear local minimum from 390 to 750 nm, and its place is only rough.", "r²SCAN puts the filled d bands of Ag too high, so any transitions from them begin too low, in a true metal by some tenths of an eV.", "The lowest plasmon is taken as the first energy at which ε₁ rises through zero with an ε₂ under 2, or under 5 if that zero is sharp. The strongest peak of energy loss can lie far higher. Over 8 eV ε₁ often grazes zero, so the plasmon can be many eV wide, and another zero could have counted. Its energy hasn't been tested against measurement.", "The remaining notes are on the crystal's structure and ground state.", "r²SCAN puts grey tin, the reference for Sn, about 0.1 eV per atom too far below white tin, the metal (against the real difference in Mehl et al., arXiv:2010.07168). So a metal's formation energy can be about 0.1 eV too high for each Sn atom, as our fit to measured intermetallics also finds, with a wide scatter. That changes its energy above the hull only where elemental Sn is a competing phase."], "values": {"unscreened_plasma_energy_of_free_electrons_eV": 6.99, "least_unscreened_plasma_energy_over_polarisations_eV": 6.71, "polarisation_of_plasmon_and_onset": "none, as they are those of the mean ε", "lowest_plasmon_eV": 12.29, "interband_onset_eV": null, "reflectance_percent": {"450 nm": 76, "550 nm": 80, "633 nm": 81, "650 nm": 81}, "permittivity_at_633_nm": {"ε1": -26, "ε2": 18}, "dip_in_reflectance": {"wavelength_nm": 720, "reflectance_percent": 78}, "interband_ε2": {"0.5 eV": 106, "0.75 eV": 71, "1 eV": 50, "1.25 eV": 36, "1.5 eV": 27, "2 eV": 16, "3 eV": 6.3, "5 eV": 4.1}, "plasmonic_quality_−ε1/ε2_at_633_nm": 1.4, "colour_CIELAB": {"L*": 92, "a*": 0, "b*": 3, "C*": 3}, "sunlight_absorbed_by_an_opaque_piece_percent": 20, "daylight_through_a_10_nm_film_percent": 23, "width_of_hyperbolic_range_eV": 0.0, "absorption_of_a_small_sphere_in_water_um2_per_um3": {"400 to 700 nm": 12, "700 to 1350 nm": 2.3}, "mean_interband_ε2_from_800_to_2500_nm": 55}, "structure": {"cell": {"a": 7.772, "b": 4.545, "c": 9.907, "beta": 105.33}, "sites": [["Ag", "2a", 0, 0, 0], ["Ag", "4i", 0.0952, 0, 0.2896], ["Sn", "4i", 0.2012, 0, 0.5952], ["Sn", "4i", 0.3801, 0, 0.1353]], "relaxed_in": "r²SCAN", "starting_structure": "a calculated one from the Alexandria database"}, "ground_state": {"method": "r²SCAN", "program": "dft", "energy_above_hull_meV_per_atom": 112, "magnetic_order": "none"}, "notes_on_the_results": {"notes": ["The free electrons' plasma energy is 6.99 eV (7.1 at 3° from a, 7.1 along b and 6.7 nearly perpendicular to the ab plane). With the transitions between bands, the lowest plasmon lies at 12.29 eV, where the mean ε₁ rises through zero and ε₂, with the free electrons' part, is 0.82.", "The mean ε₂ of the transitions between bands is already over 1 at 0.3 eV, the lowest energy that is looked at, so no onset is given. A clear window, in which it stays under 1 just above the plasmon, is looked for only where the plasmon lies under 5 eV.", "At 633 nm, depending on the polarisation, the reflectance runs from 80 to 82%, a contrast of 2 points.", "The absorption of a small sphere of it in water has no strong, clear peak between 0.5 and 5 eV, but rises to 134 μm² per μm³ by 5 eV. The sphere's plasmon needs ε₁ near −3.5 and a small ε₂.", "The remaining notes are on the crystal's structure and ground state.", "The crystal's structure is within 0.1 Å of space group R-3m."]}, "run_times": {"this_property": ["r²SCAN single point with independent-particle optics (7 atoms, 384 k-points, 192-point k-mesh for the optics, 106 bands, k·p interpolation between the k-points): 2.9 min on 4 vCPUs (Intel Xeon)."]}}